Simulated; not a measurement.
{"formula": "Ca4Mg3", "space_group": "R-3", "property": "relaxed structure and formation energy", "method": {"name": "r²SCAN", "program": "dft", "known_error": "On alloys and other crystals with few anions or none in our tests, it missed measured formation enthalpies by 0.05 eV per atom and volumes by 1.5% on average. Its competing phases and elements may have used any of our builds. Put on one zero, their energies agreed within 0.13 meV per atom in nine of ten, but about one magnetic run in fifty ended in another state."}, "notes": ["A learned potential took the relaxation's first steps, and DFT finished it. No distortion of lower symmetry was looked for, except any that an order of spins or orbitals brings, so the crystal may be unstable against one.", "The hull is built from a list of measured and predicted phases of these elements, in the same method. Most of those were relaxed by a learned potential and then loosely by DFT, which in a few left the potential's cell as it was.", "The states at the Fermi level are averaged over about 0.1 eV.", "A label such as Ca1 counts that element's sites, in the structure's order.", "The formation energy is relative to fcc Ca and hcp Mg.", "Our list of phases has no other structure of this formula, so none was compared."], "structure": {"cell": {"a": 15.079, "c": 7.01}, "sites": [["Ca", "3a", 0, 0, 0], ["Ca", "3b", 0, 0, 0.5], ["Ca", "18f", 0.0507, 0.2488, 0.1722], ["Mg", "18f", 0.0486, 0.2325, 0.6768]], "relaxed_in": "r²SCAN", "before_relaxation": {"source": "a calculated one from the Alexandria database", "space_group": "R-3", "cell": {"a": 15.035, "c": 7.005}, "sites": [["Ca", "3a", 0, 0, 0], ["Ca", "3b", 0, 0, 0.5], ["Ca", "18f", 0.0508, 0.2489, 0.1739], ["Mg", "18f", 0.0495, 0.2331, 0.6785]]}}, "values": {"formation_energy_eV_per_atom": -0.05, "energy_above_hull_meV_per_atom": 35, "cohesive_energy_eV_per_atom": 1.97, "band_gap_eV": 0.0, "states_at_fermi_level_per_eV_per_atom": 0.92, "unenhanced_sommerfeld_coefficient_mJ_per_K2_per_mol_of_atoms": 2.16, "density_g_per_cm3": 1.68, "volume_Å3_per_atom": 32.86, "magnetic_order": "none", "dimensions_of_bonding": 3, "is_polar": false, "nearest_neighbours_Å": {"Ca–Mg": 3.43, "Ca–Ca": 3.5}, "neighbours": {"Ca1": "8 Ca (2 at 3.50 and 6 at 3.64 Å) and 6 Mg at 3.92 Å", "Ca2": "6 Mg at 3.43 Å and 2 Ca at 3.50 Å", "Ca3": "7 Mg at 3.43 to 3.54 Å and 4 Ca (1 at 3.64, 1 at 3.86 and 2 at 3.87 Å)", "Mg": "9 Ca at 3.43 to 3.92 Å"}, "shortest_distances_of_other_pairs_Å": {"Mg–Mg": 3.99}, "lowest_mixture_of_other_formulas": [{"formula": "CaMg2", "space_group": "P6_3/mmc", "share_of_atoms": 0.643, "formation_energy_eV_per_atom": -0.131, "structure_is_from": "the Materials Project"}, {"formula": "Ca", "share_of_atoms": 0.357}], "energy_above_that_mixture_meV_per_atom": 35}, "notes_on_the_results": {"notes": ["The relaxed crystal is itself among the listed phases, one from Alexandria.", "No moments survive from a start with parallel spins. The first, coarse run had moments, which died in the relaxation."]}, "run_times": {"relaxation_and_ground_state": ["The learned potential PET-MAD, first guess at the structure, which DFT may not use (14 atoms): 12 s on 4 vCPUs (AMD EPYC).", "r²SCAN single point, 2 runs (14 atoms): 11 s (80 k-points, light settings) and 25 s (28 k-points, spin-polarised) on 4 vCPUs (AMD EPYC).", "r²SCAN single point, 2 runs (14 atoms): 9 s (80 k-points, spin-polarised, light settings) and 11 s (250 k-points) on 16 vCPUs (AMD EPYC).", "r²SCAN relaxation, 2 runs (14 atoms, 112 k-points, spin-polarised, 4 steps): 28 to 35 s each on 16 vCPUs (AMD EPYC).", "r²SCAN single point with band energies (14 atoms, 112 k-points, bands at 106 k-points): 16 s on 16 vCPUs (AMD EPYC).", "Together these used 30 vCPU-minutes."]}}